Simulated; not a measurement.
{"formula": "La2TiZnSb2O2", "space_group": "P-4m2", "property": "band gap", "method": {"name": "HSE06, without phonons or spin–orbit coupling", "program": "dft", "known_error": "In our tests HSE06 left no gap in two magnets that are measured to have one of about 1 eV or more."}, "notes": ["The calculation keeps the crystal's symmetry, so it could miss a gap that needs orbitals or charges to order, or atoms to pair.", "The remaining notes are on the crystal's structure and ground state.", "r²SCAN can give a metal moments that are too large, or that the real one lacks, and can choose the wrong order."], "caution": "The crystal's structure or ground state is in some doubt; see the notes after the results.", "structure": {"cell": {"a": 4.209, "c": 9.801}, "sites": [["La", "2g", 0, 0.5, 0.3817], ["Ti", "1a", 0, 0, 0], ["Zn", "1b", 0.5, 0.5, 0], ["Sb", "2g", 0, 0.5, 0.819], ["O", "1c", 0.5, 0.5, 0.5], ["O", "1d", 0, 0, 0.5]], "relaxed_in": "r²SCAN", "starting_structure": "a calculated one from the Open Quantum Materials Database"}, "values": {"band_gap_eV": 0.0}, "ground_state": {"method": "r²SCAN", "program": "dft", "energy_above_hull_meV_per_atom": 95, "band_gap_eV": 0.0, "band_gap_with_spin_orbit_eV": 0.0, "magnetic_order": "antiferromagnetic"}, "notes_on_the_results": {"notes": ["The remaining notes are on the crystal's structure and ground state.", "In its magnetic order, a distortion shifts atoms by up to 0.02 Å, which is averaged out in the structure that is given."]}, "run_times": {"this_property": ["HSE06 single point with band energies, 2 runs (16 atoms, 72 k-points, bands at 8 k-points, spin-polarised): 1.9 to 2.8 min each on 32 vCPUs.", "PBEsol+U single point, 3 runs (16 atoms, 8 k-points, spin-polarised): 6 to 9 s each on 4 vCPUs (AMD EPYC), summing to 22 s.", "PBEsol+U search for the lowest filling of the orbitals (16 atoms, 8 k-points, spin-polarised, light settings): 42 s on 4 vCPUs (AMD EPYC).", "PBEsol+U single point (16 atoms, 8 k-points, spin-polarised): 12 s on 4 vCPUs (AMD EPYC).", "Together these used 2.6 vCPU-hours."]}}